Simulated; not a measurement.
{"material": "Pbam Ru₅Si₃(010) on R-3m As(0001)", "family": "joints between two conductors", "design": {"substrate": "As", "film": "Ru5Si3", "fit": 1}, "method": "One abrupt interface between two stoichiometric slabs in vacuum, at 0 K, with the film strained to the substrate. Indices are on the axes of each space group's standard setting. Each crystal was relaxed beforehand in r²SCAN+rVV10 in VASP. The learned potential PET-MAD ranked its faces and endings, and with D3 chose the arrangement, and but for magnetic metals and some other magnets set the film's thinning and inner displacements and each slab's far face, which DFT holds as they are. r²SCAN+rVV10 in our DFT code (PAW, 480 eV, dipole correction) relaxed up to 6 Å on each side of the interface, and the same atoms of each slab alone, for up to three pairs of endings. The values are those of the pair with the highest work of separation less the cost of its two cuts, which is the potential's less what the bare slabs gain in DFT.", "check_against_measurements": {"summary": "The works were compared with published values for 30 pairs. The 6 pairs of solid elements, whose values rest on estimated surface energies, were 0.27 J/m² off (root mean square), but the 24 of a metal on a carbide, nitride or boride, mostly measured as liquid drops and then raised by 28% (the median by which the solid metals' calculated surface energies exceed their liquids' measured surface tensions), were 1.3 J/m² too high on average, and their differences hardly beat predicting none (1.15 against 1.26 J/m²). The work functions of 41 faces, nearly all of elements, were 0.31 eV off, and 0.11 eV too low on average. Works between other compounds, and the distance, are unchecked. About a fifth of the library was added after this comparison: most of its magnets, ordered alloys and semimetals, every crystal of over 24 atoms, and those with Pr, Nd or a noble gas.", "properties": {"work of separation": {"bar": "missed, with an error in a change of 1.18 J/m², against a bar of 0.45 and 1.44 for predicting no change", "least_change_taken_as_resolved": "1.45 J/m²"}, "contact potential": {"bar": "missed, with an error in a change of 0.41 eV, against a bar of 0.30 and 0.82 for predicting no change", "least_change_taken_as_resolved": "0.45 eV"}}}, "warnings": ["Nothing tests how far the two crystals would react in time, or whether this interface could be grown. Other faces, endings or oxygen contents can give very different values."], "caution": "Some of these results are doubtful; see the notes after them.", "substrate": {"formula": "As", "space_group": "R-3m", "lattice_lengths_A": [3.765, 3.765, 10.711], "face": "(0001)", "cells_in_the_ending": 1, "outer_planes_before_relaxing": "As, As at 1.3 Å", "bare_work_function_eV": 4.44}, "film": {"formula": "Ru5Si3", "space_group": "Pbam", "lattice_lengths_A": [5.232, 9.775, 4.016], "face": "(010)", "cells_in_the_ending": 1, "outer_planes_before_relaxing": "RuSi, Ru at 1.2 Å, Ru at 1.6 Å, RuSi at 2.6 Å", "on_the_relaxed_bare_face": "each element's outermost atom lies at a depth of 0.0 Å for Ru and 0.0 Å for Si", "note": "The lattice lengths are the unstrained crystal's, and the bare levels the strained film's.", "bare_work_function_eV": 4.72}, "fit": "4 cells of Ru₅Si₃(010) on 7 of As(0001), with [101] along [10-10], in 85.9 Å² and 152 atoms; the film is strained by +3.5% and −1.2% in the plane and −0.8% along its normal", "values": {"work_of_separation_J_per_m2": 2.01, "shortest_distance_across_A": 2.35, "contact_potential_eV": 0.28}, "standard_errors": {}, "definitions": {"work_of_separation_J_per_m2": "The energy to part the interface into two relaxed slabs, with the film still strained.", "shortest_distance_across_A": "The shortest distance between an atom of the substrate and one of the film.", "contact_potential_eV": "The film's work function less the substrate's, on the bare faces that join."}, "search": ["the learned potential PET-MAD, with D3's dispersion, relaxed 48 placings of 3 pairs of endings, and has a work of separation of 2.16 J/m² for this one", "As ends, before relaxing and in one cell of its face, in As, As at 1.3 Å", "Ru₅Si₃ ends, before relaxing and in one cell of its face, in RuSi, Ru at 1.2 Å, Ru at 1.6 Å, RuSi at 2.6 Å"], "other_endings": ["in the same DFT with Ru₅Si₃ ending in RuSi, RuSi at 1.2 Å, Ru at 2.2 Å, Ru at 2.7 Å, which ranks 0.36 J/m² behind: contact potential +0.15 eV and work of separation 1.68 J/m², with a bare work function of 4.58 eV for Ru₅Si₃ and Ru–As nearest across (its joined cell's furthest atom, of As, moved 1.05 Å)", "in the same DFT with Ru₅Si₃ ending in RuSi, RuSi at 1.3 Å, RuSi at 2.5 Å, which ranks 1.08 J/m² behind: contact potential +0.38 eV and work of separation 1.24 J/m², with a bare work function of 4.81 eV for Ru₅Si₃ and Si–As nearest across (its joined cell's furthest atom, of As, moved 0.84 Å)"], "bonding": "shortest distance across 2.35 Å (Ru–As, the film's atom first); contacts within 1.17 times their covalent radii and 0.7 Å of both atoms' shortest: Ru–As 22.1 per nm² at 2.35–2.99 Å, Si–As 2.3 per nm² at 2.45–2.53 Å", "structure": {"cell_A": [[0.0, 6.522, 0.0], [-13.179, -3.261, 0.0], [0.0, 0.0, 40.96]], "symbols": "As As As As As As As As As As As As As As As As As As As As As As As As As As As As As As As As As As As As As As As As As As As As As As As As As As As As As As As As Ru Si Ru Si Ru Ru Si Ru Ru Si Ru Si Ru Ru Si Ru Ru Si Ru Si Ru Ru Si Ru Ru Si Ru Si Ru Ru Si Ru Ru Si Ru Si Ru Ru Si Ru Ru Si Ru Si Ru Ru Si Ru Ru Si Ru Si Ru Ru Si Ru Ru Si Ru Si Ru Ru Si Ru Ru Si Ru Si Ru Ru Si Ru Ru Si Ru Si Ru Ru Si Ru Ru Si Ru Si Ru Ru Si Ru Ru Si Ru Si Ru Ru Si Ru", "substrate_atoms": 56, "positions_from_the_learned_potential_A": [[-7.53, 0.0, 6.77], [-9.41, 1.09, 8.07], [-11.3, 2.17, 10.36], [-7.53, 0.0, 11.64], [-9.41, 1.09, 13.94], [-11.27, 2.2, 15.2], [-7.69, -0.14, 17.9], [-9.56, 1.23, 18.72], [-3.76, 0.0, 6.77], [-5.64, 1.09, 8.07], [-7.53, 2.17, 10.36], [-3.77, 0.0, 11.64], [-5.65, 1.09, 13.94], [-7.51, 2.16, 15.23], [-3.66, 0.16, 18.52], [-6.32, 1.29, 19.67], [-5.64, 3.26, 6.77], [-7.53, 4.35, 8.07], [-9.41, -1.09, 10.36], [-5.65, 3.26, 11.64], [-7.53, 4.35, 13.94], [-9.41, -1.07, 15.26], [-5.18, 3.05, 18.09], [-8.03, 4.4, 19.42], [-13.17, -3.26, 6.77], [-1.88, 1.09, 8.07], [-3.76, 2.17, 10.36], [-0.0, 0.0, 11.64], [-1.88, 1.09, 13.94], [-3.78, 2.16, 15.21], [-13.0, 2.84, 17.73], [-1.63, 5.72, 19.4], [-1.88, 3.26, 6.77], [-3.76, 4.35, 8.07], [-5.65, -1.09, 10.36], [-1.88, 3.26, 11.64], [-3.77, 4.35, 13.94], [-5.65, -1.09, 15.25], [-2.75, 2.45, 18.24], [-4.4, 4.1, 20.14], [-9.41, 3.26, 6.77], [-11.29, -2.17, 8.07], [-13.18, -1.09, 10.36], [-9.41, 3.26, 11.64], [-11.3, -2.17, 13.94], [-0.01, 2.18, 15.25], [-9.36, 3.37, 17.54], [-11.28, -2.23, 18.72], [-11.29, 0.0, 6.77], [-13.17, 1.09, 8.07], [-1.88, 5.44, 10.36], [-11.3, 0.0, 11.64], [-0.0, 4.35, 13.94], [-1.89, 5.42, 15.23], [-11.87, 0.57, 17.78], [-12.93, -0.18, 19.86], [-12.81, -0.21, 34.13], [-1.31, 1.1, 34.19], [-0.08, 5.83, 33.28], [-1.58, 3.94, 32.9], [-0.73, 1.77, 32.01], [-12.27, 0.57, 31.61], [-0.02, 5.95, 30.81], [-1.78, 3.74, 30.48], [-1.23, 1.16, 29.41], [-12.75, -0.06, 29.41], [-0.67, 5.1, 28.37], [-2.44, 2.91, 28.13], [-0.1, 2.56, 27.23], [-11.63, 1.33, 26.79], [-0.86, 4.86, 25.99], [-2.39, 3.01, 25.6], [-12.82, -0.07, 24.6], [-1.34, 1.18, 24.57], [-0.06, 5.87, 23.75], [-1.6, 3.92, 23.23], [-0.76, 1.79, 22.38], [-12.47, 0.76, 21.97], [-12.77, 3.07, 21.42], [-2.0, 3.55, 20.45], [-6.22, 1.42, 34.13], [-7.9, -0.53, 34.19], [-6.67, 4.2, 33.28], [-8.17, 2.31, 32.9], [-7.32, 0.14, 32.01], [-5.68, 2.2, 31.61], [-6.61, 4.32, 30.81], [-8.37, 2.11, 30.48], [-7.82, -0.47, 29.41], [-6.16, 1.57, 29.41], [-7.26, 3.47, 28.37], [-9.02, 1.28, 28.13], [-6.69, 0.92, 27.23], [-5.04, 2.96, 26.79], [-7.43, 3.25, 25.97], [-8.95, 1.39, 25.61], [-6.19, 1.58, 24.57], [-7.91, -0.45, 24.56], [-6.67, 4.23, 23.67], [-8.17, 2.37, 23.21], [-7.29, 0.21, 22.37], [-5.8, 2.39, 21.87], [-6.46, 4.68, 21.39], [-8.35, 2.15, 20.74], [-2.93, 5.5, 34.13], [-4.6, 3.54, 34.19], [-3.37, 1.75, 33.28], [-4.87, -0.14, 32.9], [-4.02, 4.21, 32.01], [-2.38, -0.25, 31.61], [-3.31, 1.88, 30.81], [-5.07, -0.33, 30.48], [-4.53, 3.6, 29.41], [-2.87, 5.64, 29.41], [-3.97, 1.02, 28.37], [-5.73, -1.16, 28.13], [-3.39, 5.0, 27.23], [-1.75, 0.52, 26.79], [-4.05, 0.9, 25.91], [-5.58, -0.97, 25.72], [-2.85, 5.64, 24.64], [-4.53, 3.46, 24.61], [-3.53, 1.52, 23.36], [-5.04, -0.3, 23.4], [-3.91, 4.23, 22.5], [-2.0, 6.0, 21.8], [-2.97, 1.57, 21.11], [-4.7, -0.05, 20.91], [-9.52, 3.87, 34.13], [-11.19, 1.91, 34.19], [-9.96, 0.12, 33.28], [-11.46, -1.77, 32.9], [-10.61, 2.58, 32.01], [-8.97, -1.88, 31.61], [-9.9, 0.25, 30.81], [-11.66, -1.96, 30.48], [-11.12, 1.97, 29.41], [-9.46, 4.01, 29.41], [-10.56, -0.61, 28.37], [-12.32, -2.79, 28.13], [-9.98, 3.37, 27.23], [-8.34, -1.11, 26.79], [-10.62, -0.71, 25.91], [-12.14, -2.58, 25.75], [-9.44, 4.01, 24.59], [-11.06, 1.93, 24.6], [-10.19, -0.06, 23.43], [-11.65, -1.95, 23.45], [-10.56, 2.6, 22.38], [-8.83, -1.94, 21.78], [-9.79, 0.36, 21.22], [-11.36, -1.54, 21.08]], "relaxed_positions_A": [[-7.53, 0.0, 6.77], [-9.41, 1.09, 8.07], [-11.3, 2.17, 10.36], [-7.53, 0.0, 11.64], [-9.41, 1.09, 13.94], [-11.28, 2.19, 15.2], [-7.67, -0.18, 17.78], [-9.52, 1.17, 18.65], [-3.76, 0.0, 6.77], [-5.64, 1.09, 8.07], [-7.53, 2.17, 10.36], [-3.77, 0.0, 11.64], [-5.65, 1.09, 13.94], [-7.52, 2.17, 15.22], [-3.66, 0.17, 18.5], [-6.33, 1.32, 19.59], [-5.64, 3.26, 6.77], [-7.53, 4.35, 8.07], [-9.41, -1.09, 10.36], [-5.65, 3.26, 11.64], [-7.53, 4.35, 13.94], [-9.41, -1.09, 15.26], [-5.17, 3.02, 17.98], [-7.97, 4.43, 19.37], [-13.17, -3.26, 6.77], [-1.88, 1.09, 8.07], [-3.76, 2.17, 10.36], [0.0, 0.0, 11.64], [-1.88, 1.09, 13.94], [-3.78, 2.16, 15.21], [-12.98, 2.85, 17.69], [-1.63, 5.72, 19.35], [-1.88, 3.26, 6.77], [-3.76, 4.35, 8.07], [-5.65, -1.09, 10.36], [-1.88, 3.26, 11.64], [-3.77, 4.35, 13.94], [-5.65, -1.09, 15.24], [-2.72, 2.45, 18.21], [-4.44, 4.05, 20.1], [-9.41, 3.26, 6.77], [-11.29, -2.17, 8.07], [-13.18, -1.09, 10.36], [-9.41, 3.26, 11.64], [-11.3, -2.17, 13.94], [-0.0, 2.18, 15.25], [-9.35, 3.35, 17.55], [-11.28, -2.16, 18.65], [-11.29, 0.0, 6.77], [-13.17, 1.09, 8.07], [-1.88, 5.44, 10.36], [-11.3, 0.0, 11.64], [0.0, 4.35, 13.94], [-1.89, 5.43, 15.23], [-11.84, 0.54, 17.71], [-12.93, -0.14, 19.86], [-12.8, -0.18, 34.12], [-1.29, 1.12, 34.18], [-0.06, 5.85, 33.28], [-1.56, 3.96, 32.9], [-0.71, 1.8, 32.0], [-12.25, 0.59, 31.6], [-0.0, 5.98, 30.81], [-1.76, 3.77, 30.48], [-1.22, 1.18, 29.41], [-12.74, -0.04, 29.41], [-0.66, 5.13, 28.37], [-2.42, 2.94, 28.12], [-0.08, 2.58, 27.23], [-11.62, 1.36, 26.79], [-0.83, 4.9, 25.98], [-2.36, 3.05, 25.59], [-12.78, -0.05, 24.58], [-1.29, 1.21, 24.57], [-0.05, 5.87, 23.68], [-1.59, 3.96, 23.22], [-0.73, 1.81, 22.36], [-12.36, 0.76, 21.95], [-12.73, 3.06, 21.39], [-2.01, 3.55, 20.43], [-6.21, 1.45, 34.12], [-7.88, -0.51, 34.18], [-6.65, 4.22, 33.28], [-8.15, 2.33, 32.9], [-7.3, 0.16, 32.0], [-5.66, 2.22, 31.6], [-6.59, 4.35, 30.81], [-8.35, 2.14, 30.48], [-7.81, -0.45, 29.41], [-6.15, 1.59, 29.41], [-7.25, 3.5, 28.37], [-9.01, 1.31, 28.12], [-6.67, 0.95, 27.23], [-5.03, 2.99, 26.79], [-7.42, 3.28, 25.97], [-8.93, 1.41, 25.62], [-6.17, 1.62, 24.56], [-7.87, -0.42, 24.56], [-6.65, 4.27, 23.62], [-8.13, 2.45, 23.15], [-7.28, 0.27, 22.36], [-5.75, 2.44, 21.8], [-6.43, 4.75, 21.35], [-8.32, 2.17, 20.66], [-2.91, 5.53, 34.12], [-4.59, 3.57, 34.18], [-3.36, 1.78, 33.28], [-4.86, -0.11, 32.9], [-4.01, 4.24, 32.0], [-2.37, -0.22, 31.6], [-3.3, 1.91, 30.81], [-5.06, -0.31, 30.48], [-4.51, 3.63, 29.41], [-2.86, 5.67, 29.41], [-3.95, 1.05, 28.37], [-5.72, -1.14, 28.12], [-3.38, 5.03, 27.23], [-1.73, 0.54, 26.79], [-4.07, 0.91, 25.92], [-5.59, -0.98, 25.69], [-2.85, 5.69, 24.63], [-4.5, 3.51, 24.59], [-3.49, 1.61, 23.38], [-5.0, -0.23, 23.38], [-3.89, 4.29, 22.46], [-1.98, 6.03, 21.71], [-2.96, 1.58, 21.12], [-4.71, -0.04, 20.85], [-9.5, 3.9, 34.12], [-11.18, 1.94, 34.18], [-9.95, 0.15, 33.28], [-11.45, -1.74, 32.9], [-10.6, 2.61, 32.0], [-8.96, -1.85, 31.6], [-9.89, 0.28, 30.81], [-11.65, -1.94, 30.48], [-11.1, 2.0, 29.41], [-9.44, 4.04, 29.41], [-10.54, -0.58, 28.37], [-12.3, -2.77, 28.12], [-9.97, 3.4, 27.23], [-8.32, -1.09, 26.79], [-10.64, -0.72, 25.93], [-12.17, -2.6, 25.72], [-9.42, 4.02, 24.58], [-11.04, 1.96, 24.59], [-10.14, -0.06, 23.45], [-11.62, -1.94, 23.43], [-10.52, 2.61, 22.37], [-8.8, -1.9, 21.72], [-9.76, 0.4, 21.23], [-11.34, -1.55, 21.04]], "largest_force_eV_per_A": 0.027}, "notes_on_the_results": {"warnings": ["As has few states at its Fermi level, which its faces, strain or doping can therefore move, and it's calculated without spin–orbit coupling.", "The joined cell has rearranged, moving an atom of As in As by 2.0 Å, and another search could end elsewhere."]}, "run_times": ["structure search with the learned potential PET-MAD and D3 (152 atoms): 466 s on 16 vCPUs (AMD EPYC).", "r²SCAN+rVV10 relaxation of a slab in our DFT code, 7 runs (56 to 152 atoms): 63 to 1,688 s each on 16 vCPUs (Intel Xeon).", "r²SCAN+rVV10 single point of a slab in our DFT code, 6 runs (96 to 152 atoms): 163 to 776 s each on 60 vCPUs (AMD EPYC, Intel Xeon).", "r²SCAN+rVV10 single point of a slab in our DFT code (56 atoms): 120 s on 16 vCPUs (Intel Xeon)."]}